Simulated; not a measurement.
{"formula": "Ti3MoRu", "space_group": "Cmcm", "property": "Mössbauer parameters", "of": {"nucleus": "99Ru"}, "method": {"name": "r²SCAN", "program": "dft", "known_error": "In our tests its isomer shifts missed 11 measured ones by 0.06 mm/s on average, of a range of 1.9."}, "notes": ["The parameters are for atoms at rest. Velocities are for the γ ray of 89.4 keV. The coupling is eQVzz, for the excited level's tabulated quadrupole moment Q of +231 mb (Stone, IAEA, INDC(NDS)-0833, 2021).", "The hyperfine field rests on the calculated magnetic order, leaves out its orbital and dipolar parts, which can be as large, and isn't given as a value. In our tests on two oxides, with parallel spins, it was 0.9 and 2.9 times the measured one.", "The isomer shift is against Ru metal, from the density at the nucleus by a straight line that is fitted to the measured shifts of 11 sites. Four of those are complex ions, which we calculated in salts of our own choice. We haven't compared this nucleus's calculated couplings with measured ones.", "The gradients are those of the magnetic state, whose order, uneven filling of the orbitals or slight distortion can give a site a gradient or an asymmetry that the structure's symmetry forbids."], "caution": "The crystal's structure or ground state is in some doubt; see the notes after the results.", "values": {"sites": {"Ru": {"isomer_shift_mm_per_s": 0.11, "quadrupole_coupling_mm_per_s": 0.09, "Vzz_1e21_V_per_m2": 1.16, "asymmetry": 0.37, "Vzz_axis": "along b", "contact_hyperfine_field_T": null}}}, "structure": {"cell": {"a": 4.449, "b": 15.748, "c": 4.447}, "sites": [["Ti", "4c", 0, 0.0603, 0.25], ["Ti", "4c", 0, 0.2498, 0.25], ["Ti", "4c", 0, 0.4387, 0.25], ["Mo", "4c", 0, 0.8514, 0.25], ["Ru", "4c", 0, 0.6501, 0.25]], "relaxed_in": "r²SCAN", "starting_structure": "a calculated one from the Alexandria database"}, "ground_state": {"method": "r²SCAN", "program": "dft", "energy_above_hull_meV_per_atom": 48, "magnetic_order": "ferromagnetic", "kind_of_order_is_decided_in_this_method": false}, "notes_on_the_results": {"notes": ["At Ru the calculation gives a contact hyperfine field of −4.3 T, counted as positive along the crystal's net spin moment.", "By Löwdin's projections, Ru's d orbitals hold 7.42 electrons, and dxy + dx²−y² − (dxz + dyz)/2 − dz² is −0.03, with z along the axis of Vzz. These counts move charge from anions to cations, so they compare only between sites with like neighbours, and to about 0.03 electron. A positive imbalance makes Vzz more positive, but uneven p orbitals, which aren't counted, often outweigh it.", "The remaining notes are on the crystal's structure and ground state.", "The magnetic order is undecided, since the lowest states are too close to rank with confidence. DFT often gives a metal weak moments that the real one lacks, so this one's may not be real."]}, "run_times": {"this_property": ["r²SCAN single point with electric field gradients, 2 runs (10 atoms, spin-polarised): 49 s (1,120 k-points) and 2.5 min (2,688 k-points) on 16 vCPUs (AMD EPYC).", "r²SCAN single point (10 atoms, 576 k-points, spin-polarised): 31 s on 16 vCPUs (AMD EPYC).", "Together these used 61 vCPU-minutes."]}}